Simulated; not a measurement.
{"formula": "Y2O3", "space_group": "Ia-3", "property": "relaxed structure and ground state", "method": {"name": "LDA", "program": "dft", "in_general": "The crystal is relaxed with density functional theory in a plane-wave PAW code, using LDA, the local density approximation, with spin. DFT starts from a learned potential's guess (PET-MAD or PET-OMat) where that lies near the starting structure, and from the starting structure too where the guess goes far. A few collinear magnetic orders are tried wherever a moment survives, and the relaxation keeps the starting symmetry unless such an order lowers it. All this is at 0 K, for perfectly ordered crystals, without zero-point energy, spin–orbit coupling, a Hubbard U or long-range dispersion forces.", "caveats": ["Its PAW files were made for PBE, and in tests two programs' LDA formation energies typically differed by 0.01 eV per atom, and by 0.02 in oxides."]}, "structure": {"cell": {"a": 10.455}, "sites": [["Y", "8a", 0, 0, 0], ["Y", "24d", 0.2825, 0, 0.25], ["O", "48e", 0.0987, 0.1406, 0.6297]], "relaxed_in": "LDA", "starting_structure": "a measured one from the Crystallography Open Database", "before_relaxation": {"space_group": "Ia-3", "cell": {"a": 10.604}, "sites": [["Y", "8a", 0, 0, 0], ["Y", "24d", 0.2824, 0, 0.25], ["O", "48e", 0.0985, 0.1405, 0.6306]]}}, "values": {"volume_Å3_per_atom": 14.29, "density_g_per_cm3": 5.25, "formation_energy_eV_per_atom": -3.932, "band_gap_eV": 4.16, "least_direct_gap_eV": 4.19, "magnetic_order": "none"}, "measured": ["Measured at 295 K: a = 10.604 Å (Ferreira et al., Journal of Synchrotron Radiation, 2005; COD 1513300). The relaxed volume is 4.2% smaller. In the measured cell, the relaxed fractional coordinates put every atom within 0.01 Å of its measured place."], "notes_on_the_results": {"notes": ["Relaxed Y₂O₃: space group Ia-3, 40 atoms in the primitive cell, 14.29 Å³ per atom, 5.25 g/cm³", "Neighbours: Y1 has 6 O at 2.25 Å [YO₆ octahedron, angles 79 to 101°]. Y2 has 6 O (2 at 2.22, 2 at 2.23 and 2 at 2.30 Å). O has 4 Y at 2.22 to 2.30 Å. The shortest Y–Y distance is 3.46 Å.", "Formation energy: −3.932 eV per atom, from hcp Y (space group P6_3/mmc) and O₂ molecules.", "Magnetism: no moments survive from a start with parallel spins.", "Band gap (LDA): 4.16 eV, indirect, from a point near k = (0.5, 0, 0) to Γ. The least direct gap is 4.19 eV, at Γ. Here k is in the reciprocal axes of the conventional cell."]}, "run_times": {"this_calculation": ["The learned potential PET-MAD, first guess at the structure, which DFT may not use (40 atoms): 13 s on 4 vCPUs (AMD EPYC).", "LDA single point, 2 runs (40 atoms): 14 s (4×4×4 k-mesh) and 25 s (3×3×3 k-mesh, spin-polarised) on 4 vCPUs (AMD EPYC).", "LDA relaxation (40 atoms, 3×3×3 k-mesh, 4 steps): 25 s on 16 vCPUs (Intel Xeon).", "LDA single point with band energies (40 atoms, 3×3×3 k-mesh, bands at 26 k-points): 8 s on 16 vCPUs (AMD EPYC).", "LDA single point with band energies (40 atoms, 3×3×3 k-mesh, bands at 12 k-points): 20 s on 4 vCPUs (AMD EPYC).", "Together these used 14 vCPU-minutes."]}}